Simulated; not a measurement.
{"formula": "KTaO3", "space_group": "Pm-3m", "property": "the optical frequencies, with the atoms that move in each", "method": {"name": "lattice dynamics at Γ, starting from the crystal as relaxed in vdW-DF3-opt2", "program": "VASP 6.6.1", "run_in": "vdW-DF3-opt2", "as_run": ["VASP calculated the vibrations at Γ from displacements in vdW-DF3-opt2, for the relaxed crystal."], "in_general": "The harmonic frequencies at the zone centre of the primitive cell are calculated in the ground state's own method and magnetic order, for a metal or an insulator. They leave out the longitudinal shift, anharmonicity and the rest of the zone, so they can't show that a crystal is stable. Against 15 or more crystals' measurements, r²SCAN's and HSE06's highest frequency was typically 2 or 3% off, more if soft. Our DFT code gives the force constants, or VASP the forces on displaced atoms, from which our own scripts take them. The scripts impose the crystal's symmetry and the acoustic sum rule, and find the modes."}, "notes": ["VASP calculated the vibrations at Γ from displacements in vdW-DF3-opt2, for the relaxed crystal."], "values": {"lowest_optical_vibration_at_Γ_in_cm⁻¹": 73, "highest_vibration_at_Γ_without_the_longitudinal_shift_in_cm⁻¹": 530}, "structure": {"cell": {"a": 4}, "sites": [["K", "1a", 0, 0, 0], ["Ta", "1b", 0.5, 0.5, 0.5], ["O", "3c", 0, 0.5, 0.5]], "relaxed_in": "vdW-DF3-opt2", "starting_structure": "a measured one from the Crystallography Open Database"}, "notes_on_the_results": {"notes": ["Optical vibrations at Γ in cm⁻¹, each with the element that has the largest share of its kinetic energy: 73 (×3, 69% O), 185 (×3, 81% K), 258 (×3, 100% O), 530 (×3, 100% O). In a polar crystal these are the transverse frequencies.", "Each element's frequency in cm⁻¹, if one of its atoms moved in every primitive cell, all in step, with the other atoms held, as a root mean square over sites and directions: K 167, Ta 57 and O 345. That leaves out the forces between an atom and its own copies, the nearest 4.0 Å away, so an atom that moved alone could be far faster. The root mean square of all the frequencies at Γ, with the three acoustic ones as zero, is 278 cm⁻¹."]}, "run_times": {"this_calculation": ["VASP, vdW-DF3-opt2 forces in one displaced cell for Γ phonons, 4 runs (5 atoms, 256 k-points): 44 to 52 s each on 16 vCPUs (AMD EPYC), summing to 3.2 min."]}}